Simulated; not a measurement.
{"formula": "Ba8BiSb3Br4", "space_group": "R-3m", "property": "electric field gradients and quadrupole couplings", "method": {"name": "r²SCAN+rVV10", "program": "dft", "known_error": "In our tests on 74 crystals, 83 quadrupole couplings of various elements lay typically 10% from the measured ones, and within 25% four times in five, though small ones can be far off."}, "notes": ["The gradients are for atoms at rest. Vzz is the tensor's principal value of largest size. A coupling is the size of eQVzz/h, for the isotope's tabulated quadrupole moment Q (Stone, IAEA, INDC(NDS)-0833, 2021, and for Bi arXiv:2503.19488). A site's number counts its element's sites in the structure's order. The gradients are calculated with harder PAW data than usual, which can change the gradients at elements other than Bi by about a tenth.", "Spin–orbit coupling is left out, which can move the gradients at and beside Bi and Sb. In our tests it moved some heavy elements' by next to nothing, and Bi's in Bi₂Se₃ by over half.", "The remaining notes are on the crystal's structure and ground state.", "The ground state's two gaps alone don't show whether spin–orbit coupling has inverted the bands.", "Without spin–orbit coupling, the gap in r²SCAN+rVV10 of a compound of Pb, Bi or Po can be far wider than the real one, as it is in PbTe and Bi₂Te₃.", "With spin–orbit coupling a gap in r²SCAN+rVV10 is usually too narrow, unless the bands are inverted, so it needn't be nearer the real one than the gap without."], "values": {"sites": {"Ba1": {"Vzz_1e21_V_per_m2": 5.46, "asymmetry": 0.0, "isotope": "137Ba", "quadrupole_coupling_size_MHz": 31.1, "highest_NQR_line_MHz": 15.6}, "Ba2": {"Vzz_1e21_V_per_m2": 5.47, "asymmetry": 0.09, "isotope": "137Ba", "quadrupole_coupling_size_MHz": 31.2, "highest_NQR_line_MHz": 15.6}, "Bi": {"Vzz_1e21_V_per_m2": 13.8, "asymmetry": 0.0, "Vzz_axis": "along c", "isotope": "209Bi", "quadrupole_coupling_size_MHz": 140, "highest_NQR_line_MHz": 23.4}, "Sb": {"Vzz_1e21_V_per_m2": 6.09, "asymmetry": 0.04, "isotope": "121Sb", "quadrupole_coupling_size_MHz": 80.0, "highest_NQR_line_MHz": 24.0}, "Br1": {"Vzz_1e21_V_per_m2": -4.88, "asymmetry": 0.0, "isotope": "79Br", "quadrupole_coupling_size_MHz": 36.5, "highest_NQR_line_MHz": 18.2}, "Br2": {"Vzz_1e21_V_per_m2": -5.17, "asymmetry": 0.07, "isotope": "79Br", "quadrupole_coupling_size_MHz": 38.6, "highest_NQR_line_MHz": 19.3}}}, "structure": {"cell": {"a": 10.035, "c": 22.983}, "sites": [["Ba", "6c", 0, 0, 0.2546], ["Ba", "18h", 0.1656, 0.8344, 0.5876], ["Bi", "3a", 0, 0, 0], ["Sb", "9e", 0.5, 0, 0], ["Br", "3b", 0, 0, 0.5], ["Br", "9d", 0.5, 0, 0.5]], "relaxed_in": "r²SCAN+rVV10", "starting_structure": "a calculated one from the Alexandria database"}, "ground_state": {"method": "r²SCAN+rVV10", "program": "dft", "energy_above_hull_meV_per_atom": 34, "magnetic_order": "none"}, "notes_on_the_results": {"notes": ["By Löwdin's projections, Bi's p orbital along the axis of Vzz holds 1.34 electrons, and the two across it 1.33 each on average. These counts move charge from anions to cations, so they compare only between sites with like neighbours, and to about 0.03 electron. In our tests an imbalance of under 0.2 electron followed the gradient poorly."]}, "run_times": {"this_property": ["r²SCAN+rVV10 single point with electric field gradients (16 atoms, 4×4×4 k-mesh, 800 eV cutoff): 23 s on 16 vCPUs (AMD EPYC).", "r²SCAN+rVV10 single point (16 atoms, 4×4×4 k-mesh): 23 s on 4 vCPUs (AMD EPYC).", "Together these used 7.7 vCPU-minutes."]}}